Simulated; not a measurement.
{"formula": "SrNiSn2", "space_group": "R-3m", "property": "relaxed structure and formation energy", "method": {"name": "r²SCAN", "program": "dft", "known_error": "On alloys and other crystals with few anions or none in our tests, it missed measured formation enthalpies by 0.05 eV per atom and volumes by 1.5% on average. Its competing phases and elements may have used any of our builds. Put on one zero, their energies agreed within 0.13 meV per atom in nine of ten, but about one magnetic run in fifty ended in another state."}, "notes": ["A learned potential took the relaxation's first steps, and DFT finished it. No distortion of lower symmetry was looked for, except any that an order of spins or orbitals brings, so the crystal may be unstable against one.", "The values with spin–orbit coupling rest on a further run, with no atom moved. All the others leave it out.", "The hull is built from a list of measured and predicted phases of these elements, in the same method. Most of those were relaxed by a learned potential and then loosely by DFT, which in a few left the potential's cell as it was.", "In our tests the cohesive energies of 22 transition metals missed by 0.4 eV per atom on average, and a compound carries its elements' errors in proportion.", "The states at the Fermi level are averaged over about 0.1 eV.", "The formation energy is relative to fcc Sr (ferromagnetic in r²SCAN, unlike the real metal; the moments lower that metal by about 8 meV per Sr atom), ferromagnetic fcc Ni and grey Sn.", "r²SCAN puts grey tin, the reference for Sn, about 0.1 eV per atom too far below white tin, the metal (against the real difference in Mehl et al., arXiv:2010.07168). So a metal's formation energy can be about 0.1 eV too high for each Sn atom, as our fit to measured intermetallics also finds, with a wide scatter. That changes its energy above the hull only where elemental Sn is a competing phase."], "values": {"formation_energy_eV_per_atom": -0.473, "energy_above_hull_meV_per_atom": 46, "cohesive_energy_eV_per_atom": 3.72, "band_gap_eV": 0.0, "states_at_fermi_level_per_eV_per_atom": 0.35, "unenhanced_sommerfeld_coefficient_mJ_per_K2_per_mol_of_atoms": 0.82, "density_g_per_cm3": 6.35, "volume_Å3_per_atom": 25.1, "magnetic_order": "none", "formation_energy_with_spin_orbit_eV_per_atom": -0.472, "band_gap_with_spin_orbit_eV": 0.0, "states_at_fermi_level_with_spin_orbit_per_eV_per_atom": 0.35, "dimensions_of_bonding": 3, "is_polar": false, "nearest_neighbours_Å": {"Ni–Sn": 2.64, "Sr–Sn": 3.35}, "neighbours": {"Sr": "6 Sn at 3.35 Å [octahedron, angles 81 to 99°; 2 more Sn at 3.97 Å]", "Ni": "6 Sn at 2.64 Å", "Sn": "3 Ni at 2.64 Å, 3 Sn at 3.04 Å and 3 Sr at 3.35 Å [1 more Sr at 3.97 Å]"}, "shortest_distances_of_other_pairs_Å": {"Sr–Ni": 3.98}, "lowest_mixture_of_other_formulas": [{"formula": "Ni6Sn5", "space_group": "C2/c", "share_of_atoms": 0.458, "formation_energy_eV_per_atom": -0.226, "structure_is_from": "our own calculations"}, {"formula": "SrSn", "space_group": "Cmcm", "share_of_atoms": 0.417, "formation_energy_eV_per_atom": -0.795, "structure_is_from": "the Materials Project"}, {"formula": "SrSn2", "space_group": "P6_3mc", "share_of_atoms": 0.125, "formation_energy_eV_per_atom": -0.604, "structure_is_by_analogy": true}], "energy_above_that_mixture_meV_per_atom": 37}, "structure": {"cell": {"a": 4.326, "c": 18.583}, "sites": [["Sr", "3a", 0, 0, 0], ["Ni", "3b", 0, 0, 0.5], ["Sn", "6c", 0, 0, 0.2135]], "relaxed_in": "r²SCAN", "before_relaxation": {"source": "a calculated one from the Alexandria database", "space_group": "R-3m", "cell": {"a": 4.357, "c": 18.701}, "sites": [["Sr", "3a", 0, 0, 0], ["Ni", "3b", 0, 0, 0.5], ["Sn", "6c", 0, 0, 0.2144]]}}, "notes_on_the_results": {"notes": ["The crystal lies 46 meV per atom above another structure of this formula, one from the Materials Project in space group Cmcm. That structure has a formation energy of −0.519 eV per atom and 24.3 Å³ per atom, and is listed with 8 atoms in its primitive cell. On its own mesh of k-points, that structure's gap is zero in r²SCAN.", "No lower state came from starting with parallel or opposed spins."]}, "run_times": {"relaxation_and_ground_state": ["The learned potential PET-OMat, first guess at the structure, which DFT may not use (4 atoms): 6 s on 4 vCPUs (AMD EPYC).", "r²SCAN single point, 9 runs: from 4 s (4 atoms, 392 k-points, light settings) to 10 s (8 atoms, 169 k-points, spin-polarised, light settings) on 4 vCPUs, summing to 57 s.", "r²SCAN single point (8 atoms, 196 k-points, spin-polarised, light settings): 11 s on 16 vCPUs (Intel Xeon).", "r²SCAN relaxation (4 atoms, 392 k-points, 6 steps): 10 s on 4 vCPUs (Intel Xeon).", "r²SCAN relaxation (4 atoms, 2,560 k-points, 6 steps): 14 s on 16 vCPUs (Intel Xeon).", "r²SCAN single point with band energies (4 atoms, 500 k-points, bands at 276 k-points): 8 s on 4 vCPUs (AMD EPYC).", "r²SCAN single point with density of states (4 atoms, 1,568 k-points): 13 s on 4 vCPUs (Intel Xeon).", "r²SCAN+SOC single point with density of states (4 atoms, 1,568 k-points): 35 s on 16 vCPUs (Intel Xeon).", "Together these used 22 vCPU-minutes."]}}